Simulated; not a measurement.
{"formula": "CdZnSe2", "space_group": "Pnma", "property": "lattice thermal conductivity", "of": {"temperature_K": 300}, "method": {"name": "harmonic phonons by finite displacements in r²SCAN+rVV10", "program": "Our DFT code for the forces and phonopy 4.13 for the interpolation, with our own scripts for the force constants and sums", "known_error": "In our tests of r²SCAN, 11 of 136 crystals with a measured structure had an imaginary mode, and in 7 crystals whose lowest mode was at 20i to 73i cm⁻¹, VASP's lay within 9 cm⁻¹ of it."}, "notes": ["The remaining notes are on the crystal's structure and ground state.", "The gap in r²SCAN+rVV10 is typically 20 to 30% too narrow, by our tests."], "structure": {"cell": {"a": 6.739, "b": 3.949, "c": 14.593}, "sites": [["Cd", "4c", 0.1737, 0.25, 0.0909], ["Zn", "4c", 0.3036, 0.25, 0.8374], ["Se", "4c", 0.163, 0.25, 0.6846], ["Se", "4c", 0.2877, 0.25, 0.4305]], "relaxed_in": "r²SCAN+rVV10", "starting_structure": "a calculated one from the Alexandria database"}, "values": {"conductivity_W_per_m_K": null}, "ground_state": {"method": "r²SCAN+rVV10", "program": "our DFT code", "energy_above_hull_meV_per_atom": 85, "magnetic_order": "none"}, "notes_on_the_results": {"notes": ["No conductivity was calculated, since the Boltzmann equation needs every phonon to be real.", "There are imaginary modes at 4 of the 8 wavevectors that were calculated. The lowest calculated mode is 32i cm⁻¹ at Γ. It has 51% of its kinetic energy on Se, 38% on Cd and 11% on Zn, and moves the atoms mostly along b. So the crystal would distort at 0 K, unless zero-point motion prevents it. Heat can make such a structure stable, which harmonic phonons can't show.", "The remaining notes are on the crystal's structure and ground state.", "Another structure of this formula, one built by analogy in space group I-42d, lies 81 meV per atom below the crystal."]}, "run_times": {"this_property": ["Our DFT code, r²SCAN+rVV10 single point (16 atoms, 64 k-points): 33 s on 4 vCPUs (AMD EPYC).", "Our DFT code, r²SCAN+rVV10 single point, 64 runs: from 15 s (16 atoms, 64 k-points) to 67 s (32 atoms, 32 k-points) on 16 vCPUs (AMD EPYC), summing to 38 min.", "Our DFT code, r²SCAN DFPT permittivity and Born charges with their ground state (16 atoms, 64 k-points, 512-point k-mesh for the density and further k-points of its own for the field's response): 4.7 min on 16 vCPUs (AMD EPYC).", "phonopy, phonon spectrum and thermal properties from given force constants (16 atoms): 3 s on 4 vCPUs (AMD EPYC).", "phonopy, phonon density of states from given force constants (16 atoms): 2 s on 4 vCPUs (AMD EPYC).", "Together these used 12 vCPU-hours."]}}